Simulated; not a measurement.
{"formula": "Cs3Na2AgF9", "space_group": "P-3m1", "property": "electric field gradients and quadrupole couplings", "method": {"name": "r²SCAN", "program": "dft", "known_error": "In our tests on 74 crystals, none a known magnet or with a U, 83 quadrupole couplings lay typically 10% from the measured ones, but small ones can be far off, and in four salts with nearly degenerate d orbitals Fe's Mössbauer splittings were mostly 1.6 to 3 times too large."}, "notes": ["The gradients are for atoms at rest. Vzz is the tensor's principal value of largest size. A coupling is the size of eQVzz/h, for the isotope's tabulated quadrupole moment Q (Stone, IAEA, INDC(NDS)-0833, 2021). A site's number counts its element's sites in the structure's order.", "The remaining notes are on the crystal's structure and ground state.", "Without a U, r²SCAN can turn an insulating oxide or halide with moments into a metal.", "r²SCAN can give a metal moments that are too large, or that the real one lacks, and can choose the wrong order."], "caution": "Some of these results are doubtful; see the notes after them.", "structure": {"cell": {"a": 6.3, "c": 7.751}, "sites": [["Cs", "1a", 0, 0, 0], ["Cs", "2d", "1/3", "2/3", 0.3051], ["Na", "2d", "1/3", "2/3", 0.8398], ["Ag", "1b", 0, 0, 0.5], ["F", "3e", 0.5, 0, 0], ["F", "6i", 0.1522, 0.8478, 0.6475]], "relaxed_in": "r²SCAN", "starting_structure": "a calculated one from the Alexandria database"}, "values": {"sites": {"Cs1": {"Vzz_1e21_V_per_m2": 5.34, "asymmetry": 0.22, "isotope": "133Cs", "quadrupole_coupling_size_MHz": 0.443, "highest_NQR_line_MHz": 0.094}, "Cs2": {"Vzz_1e21_V_per_m2": -3.52, "asymmetry": 0.64, "isotope": "133Cs", "quadrupole_coupling_size_MHz": 0.292, "highest_NQR_line_MHz": 0.06}, "Na": {"Vzz_1e21_V_per_m2": 0.27, "asymmetry": 0.72, "Vzz_axis": "at 50° to its shortest bond (to F)", "isotope": "23Na", "quadrupole_coupling_size_MHz": 0.689, "highest_NQR_line_MHz": 0.373}, "Ag": {"Vzz_1e21_V_per_m2": -13.8, "asymmetry": 0.02}, "F1": {"Vzz_1e21_V_per_m2": 2.89, "asymmetry": 0.51}, "F2": {"Vzz_1e21_V_per_m2": 21.7, "asymmetry": 0.0}}}, "ground_state": {"method": "r²SCAN", "program": "dft", "energy_above_hull_meV_per_atom": 21, "magnetic_order": "ferromagnetic", "kind_of_order_is_decided_in_this_method": false}, "notes_on_the_results": {"notes": ["At Cs1, Cs2, Ag, F1 and F2, a coarser mesh of k-points may change the gradient by up to a quarter, or by 0.04 × 10²¹ V/m² where it is small.", "The gradients are those of the magnetic state, whose order, uneven filling of the orbitals or slight distortion can give a site a gradient or an asymmetry that the structure's symmetry forbids. Where it makes a site's atoms differ, the largest is given. Vzz runs from −1.99 to +2.89 at F1 and from +16.5 to +21.7 at F2. An NQR line leaves out the hyperfine field of that order, which would split it.", "The remaining notes are on the crystal's structure and ground state.", "The magnetic order is undecided, since the lowest states are too close to rank with confidence.", "A distortion to a lower symmetry strains the crystal by up to 0.9% and shifts atoms by up to 0.08 Å, which is averaged out in the structure that is given.", "The ground state's Fermi level lies about 0.1 eV below a gap of about 0.5 eV, with 1 hole between them for every 15 atoms."]}, "run_times": {"this_property": ["r²SCAN single point with electric field gradients, 2 runs (30 atoms, spin-polarised): 75 s (192 k-points) and 93 s (108 k-points) on 16 vCPUs."]}}